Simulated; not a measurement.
{"step": "Al(N(CH3)2)2(Cp)* → Al(N(CH3)2)2* + (Cp)*", "abbreviations": {"Cp": "cyclopentadienyl, C5H5"}, "face": "Al₃Ti(110)", "about": "Part of a network of reactions for the thermal atomic layer deposition of Al3Ti on itself. The slab was cut from the crystal at rev-vdW-DF2's lattice (a = 3.833, c = 8.610 Å), and is 8.1 Å thick, with its lowest 57% of atoms held and Al outermost. In rev-vdW-DF2 it had the lowest surface energy of 23 endings of 9 low-index faces that aren't polar, each in its smallest cell, at chemical potentials midway between those of the film's equilibria with its two neighbouring solids. In rev-vdW-DF2's tests of this slab with Cl, CO and an adatom, a finer k-mesh than the energies' moved an energy of adsorption by up to 0.03 eV (1.9%), a wider cell (where the site was the same) by 0.007 eV (0.5%), and more held layers by 0.07 eV (4.5%), where the percentages are of those energies' mean size.", "method": "Plane-wave PAW DFT in our DFT code. rev-vdW-DF2 made the structures and vibrations, from starts that learned potentials proposed, and r²SCAN+rVV10, optB88-vdW and RPBE are single points on those structures. optB88-vdW is close kin to rev-vdW-DF2, so their agreement shows little, and RPBE has no dispersion, so it binds large fragments too weakly. A star marks what is adsorbed. Each fragment is alone in its cell on a clean face, where a film that grows is crowded and rough. Energies are electronic, with no zero-point energy unless they say so. The slab is Al88Ti24, with its lowest 64 atoms held, in a cell of 1.87 nm² by 27.5 Å, with a dipole correction. Its k-mesh is 2×2 shifted for structures and 2×2 shifted for energies, which are extrapolated from a Gaussian smearing of 0.2 eV. Each energy had a search for lower electronic states. rev-vdW-DF2's also tested for a magnet, and the other methods have spin only where it found one. Wavenumbers are with the slab held still, so by the reduced mass the stretch of a bond to one of its atoms is too low, by up to about half where that atom is much the lighter. Reactants and products are each at their lowest found, and apart, from runs that aren't among those timed here. Free molecules and solids were relaxed in rev-vdW-DF2 too, in cells and meshes of their own, and each method has one cutoff for them and the slab. Atoms count as bonded within 1.22 times the sum of their covalent radii plus 0.1 Å, and hollows of different stacking aren't told apart.", "search": "The learned potential PET-MAD began 32 scans, and refined the lowest, which it also tried at 24 other places. Another learned potential climbed from 32 copies of the lowest tops. DFT tried 1 of the lowest paths, and a lower one may exist. Moves between sites and conformers are taken to be faster than the step. One calculator jumped between all these structures, which is the likely cause of any warning on its trajectory's energy.", "known_errors": ["Against 15 barriers of small molecules on Ru, Rh, Ir and NiAl, derived from measurements (three are those of functionals that match molecular beams, one of them RPBE), the mean absolute error was 0.41 eV (46% of the mean size) in rev-vdW-DF2, 0.50 (55%) in r²SCAN+rVV10, 0.35 (39%) in optB88-vdW and 0.16 (18%) in RPBE. On average rev-vdW-DF2 put the 7 from the gas 0.56 eV (77%) too low, the 5 splittings on the surface 0.29 eV (31%) too low and the 3 recombinations 0.28 eV (22%) too high. In rev-vdW-DF2, 29 differences between them of over 0.2 eV (0.87 on average) were 58% off, and 86% had the right sign. So rev-vdW-DF2 missed our pass mark (0.2 eV and 25%, with differences under 50% off and 85% right in sign). RPBE met it. Trends between faces are barely tested. No measured case had a halogen, a precursor or a large ligand, or was on Mo or a silicide.", "In all 26 whole reactions that were checked against tabulated enthalpies (of metal halides, carbonyls and RuO₄), all four methods put the way from the gaseous precursor to the film too far uphill, by a mean 1.6 to 1.9 eV a molecule (47% to 57% of the mean size). Their spread doesn't show this error, and how it's shared among the steps is unknown.", "A random 162 steps were searched again on PET-MAD alone, about three times as hard and from another seed. In rev-vdW-DF2 its top was over 0.1 eV lower (about 14% of a typical barrier) in 24, and that much higher in 11. Only 10 of the lower ones were converged saddles that lead to the products, and those were at most 0.5 eV lower.", "As a test of the program alone, VASP made r²SCAN+rVV10 single points on the same structures for 1099 steps of smaller fragments without spin. Its barriers differed from our DFT code's by a mean 0.004 eV (0.6% of their mean size), and by at most 0.03."], "outcome": "The top is a saddle that was converged on DFT's forces, with a negative curvature along its mode. DFT relaxations from its two sides gave the structures before and after it. Those could stop at 0.05 eV/Å, so either may be a shelf and no true minimum.", "top_above_the_reactants_eV": {"rev-vdW-DF2": 0.5, "r²SCAN+rVV10": 0.55, "optB88-vdW": 0.48, "RPBE": 0.39, "range": "0.16 eV, 33% of their mean size (0.07 eV without RPBE)"}, "top_above_the_free_molecule_eV": {"rev-vdW-DF2": -2.23, "r²SCAN+rVV10": -2.28, "optB88-vdW": -2.25, "RPBE": -0.35, "range": "1.93 eV, 109% of their mean size (0.05 eV without RPBE)", "signs": "agree"}, "reaction_energy_eV": {"rev-vdW-DF2": -0.22, "r²SCAN+rVV10": -0.18, "optB88-vdW": -0.2, "RPBE": -0.62, "range": "0.44 eV, 144% of their mean size (0.04 eV without RPBE)", "signs": "agree"}, "rates": {"about": "By transition-state theory, at kT/h over the highest in free energy of the top and the two sides, with no tunnelling, diffusion or count of equivalent paths. Where two fragments meet, a constant is per site, and is to be multiplied by both coverages. The adsorbate's atoms vibrate harmonically on a rigid slab, with imaginary modes and those under 50 cm⁻¹ raised to that, which understates the entropy of what is loosely bound.", "°C": [200, 300, 400], "forward": {"rev-vdW-DF2_zero_point_change_to_the_top_eV": -0.05, "rev-vdW-DF2_prefactor_over_the_top_at_300_°C_per_s": "4.9e+12", "log10_rate_constant_per_s": {"rev-vdW-DF2": [7.8, 8.7, 9.3], "r²SCAN+rVV10": [7.2, 8.2, 8.9], "optB88-vdW": [8.0, 8.9, 9.5], "RPBE": [9.0, 9.7, 10.2], "range": [1.8, 1.5, 1.3], "range_without_RPBE": [0.8, 0.7, 0.6]}}, "backward": {"rev-vdW-DF2_zero_point_change_to_the_top_eV": 0.01, "rev-vdW-DF2_prefactor_over_the_top_at_300_°C_per_s": "2.9e+11", "log10_rate_constant_per_s": {"rev-vdW-DF2": [3.7, 5.1, 6.0], "r²SCAN+rVV10": [3.5, 4.9, 5.8], "optB88-vdW": [4.1, 5.4, 6.3], "RPBE": [0.6, 2.4, 3.8], "range": [3.5, 3.0, 2.5], "range_without_RPBE": [0.6, 0.5, 0.5]}}, "from_the_gas": {"about": "Of an ideal gas that is trapped at every collision, and then either leaves or takes this step, on 15 sites a nm².", "collisions_per_site_and_s_at_10_Pa": [6000.0, 5500.0, 5000.0], "log10_chance_per_collision": {"rev-vdW-DF2": [0.0, 0.0, 0.0], "r²SCAN+rVV10": [0.0, 0.0, 0.0], "optB88-vdW": [0.0, 0.0, 0.0], "RPBE": [-5.0, -5.5, -5.8], "range": [5.0, 5.5, 5.8], "range_without_RPBE": [0.0, 0.0, 0.0]}}}, "in_rev-vdW-DF2": {"apart": {"Al(N(CH3)2)2(Cp)*": "Al to 2 Al and 1 Ti; N to 1 Al (×2)", "Al(N(CH3)2)2*": "Al to 4 Al and 1 Ti; N to 1 Al (×2)", "(Cp)*": "C to 1 Al (×2)"}, "along_the_path": {"before": {"eV_against_the_top_on_the_structures_mesh": -0.18, "parting_Al1–C20_Å": 2.13, "bonded": "Al to 4 Al and 1 Ti; N to 1 Al (×2)"}, "top": {"eV_against_the_top_on_the_structures_mesh": 0.0, "parting_Al1–C20_Å": 2.6, "bonded": "Al to 3 Al and 1 Ti; N to 1 Al (×2); C to 1 Al"}, "after": {"eV_against_the_top_on_the_structures_mesh": -0.09, "parting_Al1–C20_Å": 3.42, "bonded": "Al to 3 Al and 1 Ti; N to 1 Al (×2); C to 1 Al"}}, "at_the_top": {"bonds_to_the_slab_Å": {"Al1–Ti(s)": [2.71], "Al1–Al(s)": [2.75, 2.83, 2.96], "N6–Al(s)": [2.04], "N15–Al(s)": [2.09], "C26–Al(s)": [2.34]}, "own_bonds_Å": {"Al1–N6": 2.02, "C2–N6": 1.48, "N6–C7": 1.48, "Al1–N15": 2.03, "C11–N15": 1.48, "N15–C16": 1.48, "C20–C22": 1.44, "C22–C24": 1.39, "C24–C26": 1.44, "C20–C28": 1.42, "C26–C28": 1.43}, "bader_charge_e": -1.29, "bader_charges_e": {"Al1": 1.22, "C2": 0.29, "N6": -1.49, "C7": 0.29, "C11": 0.3, "N15": -1.47, "C16": 0.29, "C20": -0.26, "C22": -0.06, "C24": -0.06, "C26": -0.35, "C28": -0.1}, "work_function_eV": {"clean": 4.31, "with_it": 3.69}, "d_band_centre_of_the_bonded_atoms_when_clean_eV": 1.23, "largest_move_of_a_slab_atom_Å": 0.2, "wavenumbers_cm-1": "70i 61 72 86 110 120 127 137 148 164 183 189 191 199 222 241 258 275 304 306 339 357 376 400 441 495 513 582 585 662 696 726 780 819 842 862 874 890 983 985 1011 1018 1038 1052 1071 1076 1081 1096 1103 1132 1135 1188 1199 1230 1328 1333 1379 1384 1392 1403 1412 1414 1420 1431 1436 1438 1441 1449 1458 1465 2880 2886 2900 2903 2936 2940 2950 2951 2955 3009 3016 3021 3033 3051 3119 3140 3161", "structure_Å": "Al1 0.00 0.00 1.43; C2 -1.27 -2.44 2.79; H3 -1.20 -3.54 2.84; H4 -2.19 -2.20 2.25; H5 -1.33 -2.05 3.82; N6 -0.09 -1.92 2.07; C7 1.10 -2.51 2.71; H8 1.21 -2.17 3.75; H9 2.01 -2.27 2.15; H10 1.01 -3.62 2.72; C11 2.67 0.22 3.04; H12 3.06 -0.69 2.57; H13 3.53 0.90 3.20; H14 2.24 -0.03 4.03; N15 1.67 0.89 2.17; C16 1.41 2.20 2.80; H17 0.65 2.77 2.23; H18 2.32 2.82 2.82; H19 1.03 2.09 3.83; C20 -1.89 0.79 3.02; H21 -1.10 0.30 3.60; C22 -2.07 2.22 2.94; H23 -1.31 2.98 3.13; C24 -3.39 2.49 2.61; H25 -3.83 3.47 2.46; C26 -4.08 1.24 2.45; H27 -5.16 1.11 2.57; C28 -3.15 0.20 2.76; H29 -3.43 -0.84 2.90; Ti(s) -0.10 0.25 -1.26; Al(s) -2.47 -0.58 -0.10; Al(s) 2.32 1.07 0.20; Al(s) -0.30 -2.39 0.10; Al(s) -4.54 1.14 0.16"}}, "notes": ["Whatever has over nine atoms other than H is in a wider cell than the rest. Each energy is taken against its own cell's clean slab.", "No barrier was sought between the gas and its adsorbed state."], "run_times": ["a search for a fragment's poses with the learned potential PET-MAD (141 atoms): 2,171 s on 16 vCPUs (Intel Xeon).", "a search for a step's saddles with the learned potential PET-MAD (141 atoms): 3,062 s on 16 vCPUs (Intel Xeon).", "rev-vdW-DF2 search for a saddle and its ends in our DFT code, with the learned potential PET-MAD choosing the steps (141 atoms): 618 s on 16 vCPUs (AMD EPYC).", "rev-vdW-DF2 relaxation of a slab in our DFT code (112 atoms): 39 s on 16 vCPUs (AMD EPYC).", "rev-vdW-DF2 single point on a slab in our DFT code, with a search for lower electronic states, 3 runs (112 to 141 atoms): 21 to 221 s each on 16 vCPUs (AMD EPYC).", "r²SCAN+rVV10 single point on a slab in our DFT code, with a search for lower electronic states, 2 runs (112 to 141 atoms): 121 to 182 s each on 16 vCPUs (AMD EPYC, Intel Xeon).", "optB88-vdW single point on a slab in our DFT code, with a search for lower electronic states, 2 runs (112 to 141 atoms): 41 to 81 s each on 16 vCPUs (AMD EPYC).", "RPBE single point on a slab in our DFT code, with a search for lower electronic states, 2 runs (112 to 141 atoms): 27 to 90 s each on 16 vCPUs (AMD EPYC, Intel Xeon).", "searches for saddles and their ends with a learned potential, and not DFT (141 atoms): 32 s on one shared H100.", "rev-vdW-DF2 force constants of an adsorbate by finite differences in our DFT code, 5 runs (141 atoms): 674 to 2,195 s each on 16 vCPUs (AMD EPYC, Intel Xeon)."]}